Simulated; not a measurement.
{"material": "amorphous W₇₀Si₂₀P₁₀", "family": "amorphous metals", "design": {"base": "W", "second": "P", "second_percent": 10, "third": "Si", "third_percent": 20, "fourth": null, "fourth_percent": 0}, "nominal_atomic_percent": {"P": 10.0, "Si": 20.0, "W": 70.0}, "method": "One cell of this glass, which learned potentials quenched from the melt and DFT then relaxed. One cell's values scatter about the glass's. So fast a quench leaves more disorder than a real glass has, and the composition may really crystallise or unmix. VASP then calculated the cells in r²SCAN at one k-point, without spin. A cell counts as relaxed if no force is over 0.15 eV/Å. For the moduli, our DFT code relaxed the atoms of this cell further, to a tolerance of 0.01 eV/Å, in r²SCAN at one k-point, at VASP's volume and with spin treated as in VASP. No atom moved by more than 0.02 Å. Our DFT code then relaxed the atoms again under each of six strains, at ±1%. A cell gives no moduli if an atom then moves by over 0.15 Å. One k-point is coarse for a metal, so a finer mesh could move the moduli either way. The moduli are Voigt's averages, an upper bound. Neighbours are counted within the mean of their solid-angle shells (but within 0.4 Å of the sum of their covalent radii for a pair of B or P with B, Si, P or Ge), and their means are over the atoms. The mean bond length averages each kind of bond's median. The formation energy is from the elements' crystals and molecules, whose runs had their own cutoff and k-meshes, with no correction.", "check_against_measurements": {"summary": "Against measurements on amorphous metals, this method's mean error, and its root-mean-square error in a change, were: density 3% high and 9% (31 cases); Young's modulus 9% low and 17% (58 cases, and 2 with no value). Over amorphous materials of all sorts, they were 1% high and 2% for 50 bond lengths, and 1% high and 13% for 53 coordination numbers. No formation energy or thermal conductivity was compared. Magnetisations were compared almost only for alloys rich in Fe, Co and Ni. The spins start parallel, so a dilute alloy can keep a moment here and really be no ferromagnet, as Co₄₅Y₅₅ did, with 0.12 T. Moduli for which DFT relaxed the atoms under strain, as here, weren't compared with measurements. In those that were, a learned potential proposed how the atoms shift, which relaxes them less fully, and so gives stiffer values. So this record's method is probably further below measured moduli, on average, than that comparison shows.", "properties": {"density": {"bar": "missed, with an error in a change of 9%, against a bar of 5.5% and 80% for predicting no change", "least_change_taken_as_resolved": "10%"}, "Young's modulus": {"bar": "unchecked", "least_change_taken_as_resolved": "22%"}}}, "atoms_in_the_cell": {"P": 10, "Si": 20, "W": 70}, "density_g_per_cm3": 15.086, "youngs_modulus_gpa": 201.981, "mean_coordination": 12.0, "mean_bond_length_angstrom": 2.786, "formation_energy_ev_per_atom": 0.112, "bulk_modulus_gpa": 248.767, "shear_modulus_gpa": 74.003, "failures": [], "structure_from_the_learned_potential": {"cubic_cell_side_angstrom": 11.487, "positions_angstrom": {"P": [[8.455, 10.561, 5.888], [9.666, 5.506, 10.987], [3.787, 7.052, 9.011], [2.458, 10.225, 8.134], [7.784, 7.435, 2.185], [0.354, 9.467, 2.344], [0.452, 1.004, 3.038], [3.468, 10.123, 10.777], [7.812, 3.568, 10.35], [6.012, 1.243, 6.143]], "Si": [[10.541, 0.17, 11.442], [1.966, 3.855, 2.105], [6.665, 11.218, 2.317], [4.965, 1.303, 1.037], [2.245, 6.319, 0.289], [3.786, 3.205, 8.794], [1.248, 2.694, 9.738], [0.09, 7.0, 9.427], [6.083, 6.114, 7.542], [3.385, 11.485, 5.847], [5.556, 4.088, 0.848], [8.259, 7.035, 4.751], [6.749, 8.138, 9.775], [8.975, 3.724, 8.171], [6.918, 10.538, 8.176], [9.358, 8.262, 8.685], [4.73, 5.121, 4.651], [8.37, 10.32, 10.314], [4.333, 9.503, 4.034], [1.193, 6.534, 6.434]], "W": [[1.714, 1.968, 4.988], [5.69, 10.937, 10.434], [4.081, 2.948, 6.083], [3.164, 3.63, 11.414], [2.598, 8.292, 1.923], [6.394, 3.181, 4.784], [8.379, 2.152, 6.432], [4.213, 10.402, 1.596], [0.678, 11.425, 9.362], [4.871, 0.747, 8.166], [7.871, 1.291, 8.977], [7.952, 5.068, 6.116], [4.682, 9.242, 8.398], [0.053, 7.731, 0.662], [11.137, 4.607, 8.964], [1.979, 8.46, 10.065], [5.379, 7.809, 2.543], [4.786, 0.743, 3.834], [1.7, 3.803, 7.33], [10.017, 8.024, 3.071], [0.824, 8.447, 4.593], [0.566, 1.996, 0.689], [0.918, 6.162, 2.584], [7.501, 8.211, 7.087], [6.181, 3.513, 7.772], [3.128, 1.085, 10.649], [9.382, 10.036, 1.36], [2.971, 8.866, 6.168], [7.601, 9.285, 3.876], [9.133, 3.408, 0.982], [10.339, 10.613, 3.971], [0.256, 4.58, 0.232], [10.646, 6.013, 4.629], [9.576, 5.736, 1.965], [5.682, 10.283, 5.99], [8.058, 5.874, 9.187], [2.22, 5.258, 9.513], [7.867, 0.811, 0.237], [2.04, 4.613, 4.599], [10.784, 9.43, 10.306], [0.362, 8.822, 7.68], [4.642, 7.993, 11.268], [8.826, 3.562, 3.909], [5.707, 2.375, 10.37], [10.477, 1.485, 5.027], [4.211, 3.167, 3.038], [11.235, 3.547, 3.097], [2.655, 1.26, 2.038], [6.91, 2.305, 2.202], [6.705, 5.187, 2.929], [7.725, 0.685, 4.351], [10.076, 6.361, 7.26], [0.749, 11.021, 6.213], [9.602, 10.859, 8.017], [3.103, 7.066, 4.32], [6.589, 6.352, 0.276], [10.809, 3.923, 6.08], [9.603, 1.177, 2.311], [10.94, 1.822, 7.711], [8.908, 7.774, 11.31], [9.995, 8.712, 5.889], [5.618, 7.498, 5.363], [10.111, 2.258, 10.233], [3.658, 5.721, 6.921], [5.197, 5.17, 9.893], [2.044, 10.682, 3.632], [1.47, 10.569, 0.506], [2.339, 1.292, 7.795], [6.878, 9.351, 0.754], [3.884, 5.681, 2.098]]}}, "structure_relaxed_by_dft": {"cubic_cell_side_angstrom": 11.479, "positions_angstrom": {"P": [[8.338, 10.544, 5.95], [9.653, 5.518, 10.942], [3.792, 7.027, 9.049], [2.468, 10.147, 8.155], [7.759, 7.353, 2.24], [0.351, 9.482, 2.316], [0.455, 1.014, 3.068], [3.476, 10.135, 10.81], [7.77, 3.536, 10.313], [6.012, 1.315, 6.155]], "Si": [[10.671, 0.16, 11.453], [1.985, 3.877, 2.087], [6.737, 11.197, 2.322], [4.978, 1.232, 1.001], [2.24, 6.232, 0.298], [3.76, 3.188, 8.789], [1.196, 2.674, 9.753], [0.126, 6.998, 9.385], [6.04, 6.105, 7.572], [3.362, 11.467, 5.845], [5.5, 4.061, 0.795], [8.302, 7.126, 4.933], [6.753, 8.162, 9.754], [8.983, 3.721, 8.168], [6.91, 10.504, 8.194], [9.371, 8.23, 8.745], [4.812, 5.217, 4.597], [8.363, 10.303, 10.319], [4.361, 9.508, 4.04], [1.211, 6.542, 6.339]], "W": [[1.649, 1.997, 5.112], [5.648, 10.904, 10.439], [4.074, 3.025, 6.071], [3.142, 3.641, 11.394], [2.665, 8.281, 1.75], [6.425, 3.219, 4.769], [8.362, 2.183, 6.436], [4.31, 10.34, 1.641], [0.638, 11.29, 9.257], [4.884, 0.714, 8.131], [7.85, 1.264, 9.001], [7.937, 5.094, 6.187], [4.723, 9.145, 8.295], [0.075, 7.699, 0.706], [11.096, 4.608, 8.981], [2.022, 8.432, 10.119], [5.382, 7.737, 2.587], [4.791, 0.669, 3.806], [1.694, 3.836, 7.324], [9.972, 8.049, 3.042], [0.759, 8.468, 4.565], [0.57, 2.074, 0.75], [0.965, 6.188, 2.652], [7.481, 8.171, 7.194], [6.198, 3.513, 7.775], [3.103, 1.11, 10.603], [9.368, 10.084, 1.318], [2.92, 8.875, 6.161], [7.544, 9.272, 3.912], [9.029, 3.439, 0.95], [10.29, 10.663, 3.931], [0.23, 4.599, 0.217], [10.59, 6.01, 4.573], [9.568, 5.729, 1.926], [5.7, 10.34, 5.971], [8.06, 5.855, 9.186], [2.197, 5.275, 9.483], [7.791, 0.79, 0.219], [2.143, 4.607, 4.565], [10.778, 9.391, 10.34], [0.388, 8.784, 7.647], [4.673, 8.021, 11.209], [8.849, 3.563, 3.927], [5.661, 2.344, 10.348], [10.471, 1.51, 5.019], [4.205, 3.161, 3.075], [11.246, 3.574, 3.109], [2.678, 1.252, 2.035], [6.89, 2.287, 2.218], [6.73, 5.056, 2.751], [7.758, 0.701, 4.355], [10.045, 6.401, 7.243], [0.698, 11.021, 6.201], [9.56, 10.818, 8.033], [3.119, 7.129, 4.253], [6.61, 6.309, 0.277], [10.777, 3.948, 6.1], [9.623, 1.22, 2.21], [10.964, 1.846, 7.688], [8.885, 7.748, 11.319], [9.975, 8.784, 5.884], [5.58, 7.579, 5.459], [10.069, 2.199, 10.269], [3.631, 5.782, 6.861], [5.214, 5.176, 9.873], [2.062, 10.644, 3.62], [1.516, 10.568, 0.499], [2.343, 1.257, 7.821], [6.877, 9.284, 0.783], [3.869, 5.666, 2.106]]}}, "run_times": ["tight r²SCAN relaxation in our DFT code, 6 runs (100 atoms): 18 to 58 s each on 16 vCPUs (AMD EPYC).", "r²SCAN relaxations in our DFT code at a strain of each sign, 16 runs (100 atoms): 37 to 223 s each on 16 vCPUs (AMD EPYC)."]}